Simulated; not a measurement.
{"formula": "Sc7Rh2Bi2", "space_group": "Imm2", "property": "electric field gradients and quadrupole couplings", "method": {"name": "r²SCAN", "program": "dft", "known_error": "In our tests on 74 crystals, none a known magnet or with a U, 83 quadrupole couplings lay typically 10% from the measured ones, but small ones can be far off, and in four salts with nearly degenerate d orbitals Fe's Mössbauer splittings were mostly 1.6 to 3 times too large."}, "notes": ["The gradients are for atoms at rest. Vzz is the tensor's principal value of largest size. A coupling is the size of eQVzz/h, for the isotope's tabulated quadrupole moment Q (Stone, IAEA, INDC(NDS)-0833, 2021, and for Bi arXiv:2503.19488). A site's number counts its element's sites in the structure's order. The gradients are calculated with harder PAW data than usual, which can change the gradients at elements other than Bi by about a tenth.", "Spin–orbit coupling is left out, which can move the gradients at and beside Bi. In our tests it moved some heavy elements' by next to nothing, and Bi's in Bi₂Se₃ by over half.", "The gradients are those of the magnetic state, whose order, uneven filling of the orbitals or slight distortion can give a site a gradient or an asymmetry that the structure's symmetry forbids. Where it makes a site's atoms differ, the largest is given. An NQR line leaves out the hyperfine field of that order, which would split it.", "The remaining notes are on the crystal's structure and ground state.", "r²SCAN can give a metal moments that are too large, or that the real one lacks, and can choose the wrong order."], "caution": "Some of these results are doubtful; see the notes after them.", "values": {"sites": {"Sc1": {"Vzz_1e21_V_per_m2": 0.42, "asymmetry": 0.81, "isotope": "45Sc", "quadrupole_coupling_size_MHz": 2.24, "highest_NQR_line_MHz": 0.447}, "Sc2": {"Vzz_1e21_V_per_m2": 2.49, "asymmetry": 0.24, "isotope": "45Sc", "quadrupole_coupling_size_MHz": 13.2, "highest_NQR_line_MHz": 2.82}, "Sc3": {"Vzz_1e21_V_per_m2": 1.27, "asymmetry": 0.48, "isotope": "45Sc", "quadrupole_coupling_size_MHz": 6.78, "highest_NQR_line_MHz": 1.42}, "Sc4": {"Vzz_1e21_V_per_m2": 1.44, "asymmetry": 0.21, "isotope": "45Sc", "quadrupole_coupling_size_MHz": 7.69, "highest_NQR_line_MHz": 1.64}, "Rh": {"Vzz_1e21_V_per_m2": 15.0, "asymmetry": 0.34}, "Bi1": {"Vzz_1e21_V_per_m2": 59.8, "asymmetry": 0.13, "Vzz_axis": "along a", "isotope": "209Bi", "quadrupole_coupling_size_MHz": 610, "highest_NQR_line_MHz": 102}, "Bi2": {"Vzz_1e21_V_per_m2": 36.0, "asymmetry": 0.14, "Vzz_axis": "along a", "isotope": "209Bi", "quadrupole_coupling_size_MHz": 367, "highest_NQR_line_MHz": 61.1}}}, "structure": {"cell": {"a": 3.583, "b": 15.276, "c": 9.189}, "sites": [["Sc", "2a", 0, 0, 0], ["Sc", "4d", 0, 0.1339, 0.4299], ["Sc", "4d", 0, 0.3177, 0.6356], ["Sc", "4d", 0, 0.3446, 0.2755], ["Rh", "4d", 0, 0.2384, 0.947], ["Bi", "2a", 0, 0, 0.6728], ["Bi", "2b", 0, 0.5, 0.768]], "relaxed_in": "r²SCAN", "starting_structure": "a calculated one from the Alexandria database"}, "ground_state": {"method": "r²SCAN", "program": "dft", "energy_above_hull_meV_per_atom": 87, "magnetic_order": "antiferromagnetic"}, "notes_on_the_results": {"notes": ["At Bi2, a coarser mesh of k-points changes the gradient by 8%.", "By Löwdin's projections, Bi1's p orbital along the axis of Vzz holds 1.16 electrons, and the two across it 1.41 each on average; Bi2's p orbital along the axis of Vzz holds 1.22 electrons, and the two across it 1.39 each on average. These counts move charge from anions to cations, so they compare only between sites with like neighbours, and to about 0.03 electron. In our tests such counts followed large changes of a gradient, but not always those of about 10%.", "At Sc1, Sc2, Sc3, Sc4 and Rh, a coarser mesh of k-points may change the gradient by up to a quarter, or by 0.04 × 10²¹ V/m² where it is small.", "Where the asymmetry is near 1, Vzz's sign and axis say little."]}, "run_times": {"this_property": ["r²SCAN single point with electric field gradients, 2 runs (22 atoms, spin-polarised, 800 eV cutoff): 4.7 min (168 k-points) and 12 min (360 k-points) on 16 vCPUs (AMD EPYC).", "r²SCAN single point (22 atoms, 216 k-points, spin-polarised): 4.7 min on 16 vCPUs (AMD EPYC).", "Together these used 5.7 vCPU-hours."]}}